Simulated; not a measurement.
{"formula": "Cu2HgGe0.4Sn0.6S4", "space_group": "I-42m", "property": "random alloy", "of": {"alloy": "Cu2HgGe1-xSnxS4", "x": 0.6}, "method": {"name": "r²SCAN on a special quasirandom cell of 120 atoms, at 0 K and without the entropy of mixing; the gap is HSE06's without spin–orbit coupling, self-consistent on one k-point, plus what a dense mesh adds in the end members, and with degenerate band edges averaged", "program": "The DFT code, and icet 4.0 for the arrangement", "known_error": "In our tests on 80 compounds of Cu or Ag, HSE06 missed the measured gap by 0.35 eV on average, and was usually too narrow; in 15 alloys, mostly of tetrahedral semiconductors, its bowing was 0.2 eV off on average."}, "notes": ["In our tests two codes' mixing energies differed by up to 1.3 meV per atom, which here would be 0.04 eV in the interaction parameter.", "The cell has only 15 shared sites, so it is a rough stand-in for a random alloy.", "The distances are means over each shared site's 4 nearest atoms."], "caution": "Some of these results are doubtful; see the notes after them.", "values": {"band_gap_eV": 0.84, "band_gap_with_spin_orbit_eV": null, "gap_type": "direct", "valence_top_at": "Γ", "conduction_bottom_at": "Γ", "bowing_at_this_x_eV": 0.04, "end_members_gaps_in_this_structure_eV": {"Cu2HgGeS4": 1.09, "Cu2HgSnS4": 0.69}, "mixing_energy_meV_per_atom": 2.7, "interaction_parameter_eV_per_shared_site": 0.09, "formation_energy_eV_per_atom": -0.38, "density_g_per_cm3": 5.57, "volume_Å3_per_atom": 20.74, "volume_above_vegards_law_percent": 0.0, "mean_nearest_neighbour_distances_Å": {"Ge–S": 2.27, "Sn–S": 2.44}}, "structure": {"cell": {"a": 5.553, "c": 10.763}, "sites": [["Cu", "4d", 0, 0.5, 0.25], ["Hg", "2a", 0, 0, 0], [{"Ge": 0.4, "Sn": 0.6}, "2b", 0, 0, 0.5], ["S", "8i", 0.2341, 0.2341, 0.3613]], "relaxed_in": "r²SCAN", "starting_structure": "one between the relaxed Cu2HgGeS4 and Cu2HgSnS4, both begun in the structure of Cu2HgGeS4, which is a measured one from the Crystallography Open Database"}, "ground_state": {"method": "r²SCAN", "program": "dft", "energy_above_hull_meV_per_atom": 9}, "notes_on_the_results": {"notes": ["The gap with spin–orbit coupling has no value, since the coupling may have inverted r²SCAN's bands, whose gap is 0.09 eV without it. Taken as it stands, the coupling's change of −0.02 eV would give 0.82 eV.", "Among measured and predicted phases the hull is of Cu3GeS4 (I-42m), Cu3SnS4 (I-42m), HgS (P3_221), SnS2 (P-3m1) and Hg, and lies 6 meV per atom below the end members in this structure, from which the mixing energy is taken.", "The structure is the supercell's average, in Cu2HgGeS4's symmetry, and the atoms lie up to 0.15 Å from its sites. A learned potential took the relaxation's first steps, and DFT finished it.", "The formation energy is relative to fcc Cu, solid Hg, diamond Ge, grey Sn and orthorhombic S₈."]}, "run_times": {"this_property": ["r²SCAN single point, 6 runs (8 atoms): from 6 s (75 k-points, spin-polarised, light settings) to 15 s (245 k-points) on 4 vCPUs, summing to 62 s.", "r²SCAN relaxation (8 atoms, 147 k-points, 4 steps): 7 s on 4 vCPUs (AMD EPYC 9R45).", "r²SCAN single point with band energies, 3 runs (8 atoms, 147 k-points): from 5 s (bands at 3 k-points) to 17 s (bands at 90 k-points) on 4 vCPUs (AMD EPYC), summing to 31 s.", "r²SCAN+SOC single point with band energies (8 atoms, 75 k-points, bands at 8 k-points): 19 s on 4 vCPUs (AMD EPYC).", "r²SCAN+SOC single point with band energies (8 atoms, 75 k-points, with a search for the band edges over many further k-points): 12 s on 16 vCPUs (AMD EPYC).", "The learned potential PET-MAD, first guess at the structure, which DFT may not use (8 atoms): 13 s on 4 vCPUs (AMD EPYC).", "r²SCAN single point, 7 runs (8 atoms): from 9 s (200 k-points, light settings) to 18 s (120 k-points) on 4 vCPUs (AMD EPYC), summing to 97 s.", "r²SCAN relaxation (8 atoms, 245 k-points, 4 steps): 17 s on 4 vCPUs (AMD EPYC).", "r²SCAN relaxation (120 atoms, 2×2×2 k-mesh, 4 steps): 2.0 min on 16 vCPUs (AMD EPYC).", "r²SCAN single point with band energies, 5 runs (8 atoms): from 7 s (15 k-points, bands at 3 k-points) to 16 s (245 k-points, bands at 115 k-points) on 4 vCPUs (AMD EPYC), summing to 53 s.", "r²SCAN single point with band energies, 2 runs: 18 s (8 atoms, 245 k-points, bands at 394 k-points) and 29 s (120 atoms, 1 k-point, bands at 1 k-point) on 16 vCPUs (AMD EPYC).", "The learned potential PET-MAD, relaxations of the shaken end members, with the choice of their supercell (120 atoms): 44 s on 4 vCPUs (Intel Xeon).", "HSE06 single point with band energies, 4 runs (8 atoms, bands at 3 k-points): from 17 s (15 k-points) to 19 s (5×5×5 k-mesh) on 16 vCPUs (AMD EPYC), summing to 73 s.", "icet and the learned potential PET-MAD, search for a special quasirandom structure, and its relaxation to start DFT from (120 atoms): 44 s on 4 vCPUs (Intel Xeon).", "r²SCAN+SOC single point with band energies, 2 runs (8 atoms, 15 k-points, bands at 3 k-points): 19 to 21 s each on 4 vCPUs (AMD EPYC).", "r²SCAN+SOC single point with band energies (120 atoms, 1 k-point, bands at 1 k-point): 2.5 min on 16 vCPUs (AMD EPYC).", "HSE06 single point with unfolded bands (120 atoms, 1 k-point, bands at 1 k-point): 24 min on 32 vCPUs (AMD EPYC).", "Together these used 15 vCPU-hours.", "Of these, the runs added for a random alloy's supercell (methods run: r²SCAN, a learned potential, HSE06, r²SCAN+SOC) used 15 vCPU-hours.", "A calculation may also rest on runs that weren't added for it.", "Its runs, timed or not, include those on its pure end members."]}}